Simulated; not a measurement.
{"formula": "NiP4O11", "space_group": "P2_1/c", "property": "relaxed structure and formation energy", "method": {"name": "r²SCAN+U (U = 2.4 eV on Ni)", "program": "dft", "known_error": "On oxides and halides with a U in our tests, it missed measured formation enthalpies by 0.03 eV per atom and volumes by 1% on average. Its competing phases and elements may have used any of our builds. Put on one zero, their energies agreed within 0.13 meV per atom in nine of ten, but about one magnetic run in fifty ended in another state."}, "notes": ["A learned potential took the relaxation's first steps, and DFT finished it. No distortion of lower symmetry was looked for, except any that an order of spins or orbitals brings, so the crystal may be unstable against one.", "The hull is built from a list of measured and predicted phases of these elements, in the same method. Most of those were relaxed by a learned potential and then loosely by DFT, which in a few left the potential's cell as it was.", "The energies of the metals with a U, and of O₂, F₂ and Cl₂, each have a shift that is fitted to measured formation enthalpies.", "A label such as P1 counts that element's sites, in the structure's order.", "A crystal with this formula and space group has been made, but this one began from another, predicted structure, and needn't have the same arrangement of atoms.", "The formation energy is relative to Ni's fitted energy, black P (measured enthalpies usually start from red P or else from white P, which lies higher) and O₂'s fitted energy.", "In our tests on oxides of divalent Mn or Ni, the gap in r²SCAN with a U was mostly too narrow, by up to 1.8 eV.", "r²SCAN+U can choose the wrong magnetic order, or give one to a crystal that really has none."], "caution": "Some of these results are doubtful; see the notes after them.", "structure": {"cell": {"a": 5.301, "b": 22.273, "c": 7.4, "beta": 110.57}, "sites": [["Ni", "4e", 0.0048, 0.1145, 0.3694], ["P", "4e", 0.3041, 0.0718, 0.8084], ["P", "4e", 0.3191, 0.6782, 0.5524], ["P", "4e", 0.3906, 0.6952, 0.9683], ["P", "4e", 0.3989, 0.036, 0.2066], ["O", "4e", 0.0664, 0.0759, 0.6333], ["O", "4e", 0.0802, 0.6549, 0.3999], ["O", "4e", 0.1812, 0.6838, 0.0525], ["O", "4e", 0.2124, 0.0451, 0.311], ["O", "4e", 0.2262, 0.0452, 0.9767], ["O", "4e", 0.2469, 0.6936, 0.7341], ["O", "4e", 0.3415, 0.5669, 0.2513], ["O", "4e", 0.3556, 0.1618, 0.4801], ["O", "4e", 0.4276, 0.1356, 0.8812], ["O", "4e", 0.4471, 0.5364, 0.7049], ["O", "4e", 0.4621, 0.7337, 0.4999]], "relaxed_in": "r²SCAN+U (U = 2.4 eV on Ni)", "before_relaxation": {"source": "a calculated one from the Materials Project", "space_group": "P2_1/c", "cell": {"a": 5.382, "b": 22.473, "c": 7.464, "beta": 110.17}, "sites": [["Ni", "4e", 0.0023, 0.1133, 0.3737], ["P", "4e", 0.3073, 0.0722, 0.8141], ["P", "4e", 0.3286, 0.6787, 0.5492], ["P", "4e", 0.4038, 0.6945, 0.9672], ["P", "4e", 0.4054, 0.0349, 0.2114], ["O", "4e", 0.0744, 0.0756, 0.6392], ["O", "4e", 0.0935, 0.6545, 0.3995], ["O", "4e", 0.1934, 0.681, 0.0473], ["O", "4e", 0.2217, 0.0448, 0.3169], ["O", "4e", 0.2322, 0.0457, 0.9835], ["O", "4e", 0.2642, 0.6942, 0.7334], ["O", "4e", 0.3322, 0.5634, 0.2443], ["O", "4e", 0.3408, 0.1629, 0.4791], ["O", "4e", 0.42, 0.1364, 0.8872], ["O", "4e", 0.4423, 0.5379, 0.6996], ["O", "4e", 0.4695, 0.7342, 0.4966]]}}, "values": {"formation_energy_eV_per_atom": -2.227, "energy_above_hull_meV_per_atom": 0, "band_gap_eV": 4.94, "gap_is_direct": true, "least_direct_gap_eV": 4.94, "density_g_per_cm3": 2.91, "volume_Å3_per_atom": 12.78, "magnetic_order": "ferromagnetic", "kind_of_order_is_decided_in_this_method": false, "net_moment_μB_per_formula_unit": 2.0, "dimensions_of_bonding": 3, "is_polar": false, "nearest_neighbours_Å": {"P–O": 1.46, "Ni–O": 2.02}, "neighbours": {"Ni": "6 O at 2.02 to 2.09 Å [NiO₆ octahedron, angles 87 to 94°]", "P1, P2, P3 and P4": "4 O at 1.46 to 1.64 Å", "O1, O2, O3, O4, O7 and O8": "1 P at 1.46 to 1.47 Å and 1 Ni at 2.02 to 2.09 Å (P–O–Ni 132 to 172°)", "O5, O6, O9, O10 and O11": "2 P at 1.56 to 1.64 Å (129 to 149° apart)"}, "lowest_mixture_of_other_formulas": [{"formula": "NiP2O6", "space_group": "C2/c", "share_of_atoms": 0.562, "formation_energy_eV_per_atom": -2.218, "structure_is_from": "our own calculations"}, {"formula": "P2O5", "space_group": "Pnma", "share_of_atoms": 0.438, "formation_energy_eV_per_atom": -2.224, "structure_is_from": "the Materials Project"}], "energy_above_that_mixture_meV_per_atom": -6}, "measured": ["Measured: volume 12.85 Å³/atom (299 K, diffraction)."], "notes_on_the_results": {"notes": ["The lowest orders that were compared lie within 1 meV per magnetic atom of each other, so in this method the crystal would order only below about 10 K, if at all, unless other pairs of spins couple more strongly.", "Through its 6 O, Ni shares corners with 6 P. Through their 4 O, P1 and P2 each share corners with 1 Ni and 3 P (P–O–P 129 to 149°). Through their 4 O, P3 and P4 each share corners with 2 Ni and 2 P (P–O–P 129 to 139°).", "Another structure of this formula, a measured one (COD 2003539) in space group P2_1/c too, lies 1 meV per atom below the crystal, which counts as a tie, and its volume is about 2% larger.", "The magnetic order is undecided, since the lowest states are too close to rank with confidence.", "Occupations of the d shells' natural orbitals, out of 1 for each spin, with U = 2.4 eV on Ni: Ni, majority 1.00 × 3, 0.99 × 2 and minority 1.00 × 3, 0.11, 0.09.", "The band gap is direct, at the zone-boundary point k = (0.5, 0, 0). Both edges of the gap belong to the minority spin. Here k is in the reciprocal axes of the conventional cell."]}, "run_times": {"relaxation_and_ground_state": ["The learned potential PET-OMat, first guess at the structure, which DFT may not use (64 atoms): 20 s on 4 vCPUs (AMD EPYC).", "r²SCAN+U single point, 22 runs: from 11 s (64 atoms, 15 k-points, light settings) to 2.3 min (64 atoms, 48 k-points, spin-polarised) on 16 vCPUs, summing to 16 min.", "r²SCAN+U relaxation (64 atoms, 15 k-points, spin-polarised, 8 steps): 34 s on 16 vCPUs (AMD EPYC).", "r²SCAN+U single point with band energies, 3 runs (64 atoms, 48 k-points, spin-polarised): from 2.4 min (bands at 48 k-points) to 3.0 min (bands at 51 k-points) on 16 vCPUs (Intel Xeon), summing to 8.3 min.", "Together these used 6.6 vCPU-hours."]}}